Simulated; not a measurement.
{"property": "formation energy and charge levels of a defect in a 2D semiconductor or insulator", "host": "monolayer MoS₂ (2H)", "formula": "MoS2", "defect": "an interstitial of Pd inside the layer", "symbol": "Pd_i", "series": ["Interstitials in monolayer MoS₂, with what is put in changing", "Monolayers with Pd as an interstitial, with the host changing"], "method": "Plane-wave PAW DFT in our DFT code, on a free-standing monolayer that repeats only in its plane, with no symmetry and no vibrations. r²SCAN+rVV10 made 119 rough relaxations in a cell of 48 sites at one k-point, from different sites, remade bonds, random moves and net spins, and from the lowest neutral shapes among 120 relaxations in the learned potential PET-MAD and in another. r²SCAN+rVV10 relaxed the lowest few at each charge in the main cell of 108 sites at Γ, and HSE06, which has no dispersion here, relaxed the lowest few of those, and each charge's shape at the next. r²SCAN+rVV10 also tried HSE06's lowest. rev-vdW-DF2 relaxed only r²SCAN+rVV10's lowest, or failing that HSE06's. Each of these three functionals has its own lattice, which is held. Forces were brought under 0.025 eV/Å. The charges from −2 to +2 were tried. The screened hybrid is a single point on HSE06's structure. It is r²SCAN with a share of exact exchange that follows the sheet's calculated screening, from 6% at short range to 100% at long range. Spin–orbit coupling is only in the values that name it, which are single points with any moment along the normal. Each listed charge's lowest state in the main cell was tested by our DFT code's search for lower electronic states. A charged cell is corrected to a lone defect by our own form of the dielectric-slab correction (after Komsa and others, Phys. Rev. X 4, 031044), with r²SCAN+rVV10's static polarisabilities and the far atoms' potentials.", "lab_check_and_known_error": "This kind missed its lab check for levels, sites and ionisation energies, and passed it for the type of doping. The levels were measured by tunnelling in Mo and W dichalcogenides on substrates, while these sheets are free, and are themselves uncertain by 0.1 to 0.35 eV. With spin–orbit shifts added, HSE06's one-electron levels missed 21 measured depths by 0.30 eV on average (14% of the gap, against a mark of 10%), mostly by being shallower, and ordered 87% of clearly different pairs rightly. Its charge transition levels missed 12 by 0.29 eV (15%), the screened hybrid's by 0.27 (14%), and both ordered only 55% rightly. HSE06 had the measured type of doping in 24 of 26 cases, and the site, shape or spin in 10 of 14, some of them measured on thicker crystals, and two hosts' ionisation energies missed by 3% on average. Before doubtful measurements were set aside those were 25 of 29, 10 of 15 and, for three hosts, 6%. No formation energy was checked against a measurement. In r²SCAN+rVV10, and mostly in Mo and W dichalcogenides, a cell about twice as large moved formation energies and levels by 0.02 eV on average (under 1% of the mean energy or gap), though a shallow carrier's can move by 0.2. In that functional VASP repeated 49 formation energies to 0.02 eV on average (0.7% of their mean size), and 99 levels to under 0.01 eV (0.3% of the gap). In 59 cases from across this kind, a search with three times the starts found an HSE06 state that was over 0.1 eV lower (4% of a typical gap) at 10 of 195 charges, by up to 0.85 eV, though at none in a Mo or W dichalcogenide.", "definitions": "A defect counts as named while its guests stay near their sites and no other atom leaves its own by most of a bond. Other defects of the same atoms, such as swaps, weren't searched in full. Charge transition levels are thermodynamic, between the lowest shapes and spins found at each charge, and include the weakly screened energy of charging a sheet in vacuum. Of the band gaps, only the screened hybrid's and G₀W₀'s have that energy too, so a level just beyond another method's edge (a negative depth) can be inside a free sheet's gap. The screened hybrid's depths can be a few tenths of an eV too large, as its gap is mostly wider than G₀W₀'s and lacks spin–orbit coupling. A substrate or a dielectric would narrow the gap, and make donors and acceptors shallower. A carrier spreads over the cell if its mean weight on the outer half of the atoms is over 60% of that on all. A charge that is only such a carrier isn't counted, and a method that doesn't hold a charge has no value for its levels. A defect that is positive at mid-gap acts as a donor, and one that is negative as an acceptor, while a neutral one may still be a deep trap. There two charges are given where a level lies within 0.1 eV, and a neutral defect's spread carrier counts as given up. The screening length is 2π times the in-plane polarisability. One-electron levels are Kohn–Sham eigenvalues above that method's valence band, aligned by the far atoms with no charge correction. They're among the ten bands on either side of the last filled one, less those that spread over the cell. Without spin or spin–orbit coupling each holds two electrons. HSE06's solid reservoirs have r²SCAN+rVV10's cells, which are scaled to its own minimum unless they hold layers, chains or molecules. In a limit that is rich in one of the host's elements, the monolayer sets the other's, and no further compound is considered. A method in which the monolayer is unstable against its elements has no such limits. Heights count from the bent sheet, and nearest atoms are in Å from the defect's middle, with z along the normal. Moments are Hirshfeld's. A small v is a vacancy.", "notes": ["HSE06 suits metals poorly, so its formation energies that rest on metallic Pd are less sure, though the levels don't rest on that. In HSE06, r²SCAN+rVV10 and rev-vdW-DF2 that metal has a cohesion of about 3.0, 4.4 and 4.0 eV an atom.", "In HSE06 and r²SCAN+rVV10 neutral Pd_i is metastable, since the same atoms are lower as another defect, which is described at the end. No barrier between them was calculated, and no other neutral value is of that form.", "At the charge -1 the atoms ended as another defect than HSE06's, or didn't settle, in rev-vdW-DF2, so those values are left out.", "At the charge -2 the atoms ended in HSE06 as another defect than when neutral, or didn't settle, so the levels and the stable charges leave it out."], "host_values": {"lattice_constants_Å": {"HSE06": [3.15], "r²SCAN+rVV10": [3.172], "rev-vdW-DF2": [3.17]}, "bonds_in_HSE06_Å": {"Mo–S": [2.39]}, "band_gap_eV": {"HSE06": 2.22, "screened hybrid": 2.75, "r²SCAN+rVV10": 1.77, "rev-vdW-DF2": 1.73, "r²SCAN+rVV10 with spin–orbit coupling": 1.73, "G₀W₀ from r²SCAN, on HSE06's structure": 2.49}, "valence_band_from_the_vacuum_eV": {"HSE06": -6.38, "screened hybrid": -6.66, "r²SCAN+rVV10": -6.16, "rev-vdW-DF2": -6.16, "r²SCAN+rVV10 with spin–orbit coupling": -6.12}, "static_screening_length_in_r²SCAN+rVV10_Å": 42.2, "formation_energy_eV_per_formula_unit": {"HSE06": -2.92, "r²SCAN+rVV10": -2.78, "rev-vdW-DF2": -2.68}}, "formation_energy_when_neutral_eV": {"caution": "Some of these results are doubtful; see the notes after them.", "from fcc Pd": {"HSE06": 6.82, "r²SCAN+rVV10": 6.86, "rev-vdW-DF2": 6.83}, "notes_on_the_results": {"caution": ["At the charge 0 the same atoms were 5.5 eV lower as another defect, in HSE06, which isn't counted."]}}, "energy_released_as_the_free_neutral_atom_joins_the_sheet_eV": {"HSE06": -3.87, "r²SCAN+rVV10": -2.44, "rev-vdW-DF2": -2.81}, "charge_with_the_Fermi_level_at_mid_gap": {"HSE06": "0", "screened hybrid": "0", "r²SCAN+rVV10": "0"}, "charges_stable_within_the_gap": {"HSE06": [1, 0, -1], "screened hybrid": [2, 1, 0, -1]}, "charge_transition_levels": [{"transition": "(+2/+1)", "caution": "Some of these results are doubtful; see the notes after them.", "from_the_vacuum_eV": {"HSE06": -6.47, "screened hybrid": -6.47, "r²SCAN+rVV10": -6.5, "rev-vdW-DF2": -6.5, "r²SCAN+rVV10 with spin–orbit coupling": -6.49}, "above_the_valence_band_eV": {"HSE06": -0.09, "screened hybrid": 0.18, "r²SCAN+rVV10": -0.34, "rev-vdW-DF2": -0.34, "r²SCAN+rVV10 with spin–orbit coupling": -0.37}, "below_the_conduction_band_eV": {"HSE06": 2.31, "screened hybrid": 2.57, "r²SCAN+rVV10": 2.1, "rev-vdW-DF2": 2.07, "r²SCAN+rVV10 with spin–orbit coupling": 2.1}, "notes_on_the_results": {"caution": ["At the charge +2 the same atoms were 3.5 eV lower as another defect, in r²SCAN+rVV10's rough search, which isn't counted. At the charge +1 the same atoms were 5.3 eV lower as another defect, in r²SCAN+rVV10's rough search, which isn't counted."]}}, {"transition": "(+1/0)", "caution": "Some of these results are doubtful; see the notes after them.", "from_the_vacuum_eV": {"HSE06": -5.6, "screened hybrid": -5.54, "r²SCAN+rVV10": -5.55, "rev-vdW-DF2": -5.52, "r²SCAN+rVV10 with spin–orbit coupling": -5.54}, "above_the_valence_band_eV": {"HSE06": 0.77, "screened hybrid": 1.12, "r²SCAN+rVV10": 0.61, "rev-vdW-DF2": 0.64, "r²SCAN+rVV10 with spin–orbit coupling": 0.58}, "below_the_conduction_band_eV": {"HSE06": 1.45, "screened hybrid": 1.64, "r²SCAN+rVV10": 1.15, "rev-vdW-DF2": 1.08, "r²SCAN+rVV10 with spin–orbit coupling": 1.15}, "notes_on_the_results": {"caution": ["At the charge +1 the same atoms were 5.3 eV lower as another defect, in r²SCAN+rVV10's rough search, which isn't counted. At the charge 0 the same atoms were 5.5 eV lower as another defect, in HSE06, which isn't counted."]}}, {"transition": "(0/-1)", "caution": "Some of these results are doubtful; see the notes after them.", "from_the_vacuum_eV": {"HSE06": -4.46, "screened hybrid": -4.45, "r²SCAN+rVV10": -4.52, "r²SCAN+rVV10 with spin–orbit coupling": -4.53}, "above_the_valence_band_eV": {"HSE06": 1.92, "screened hybrid": 2.21, "r²SCAN+rVV10": 1.64, "r²SCAN+rVV10 with spin–orbit coupling": 1.6}, "below_the_conduction_band_eV": {"HSE06": 0.3, "screened hybrid": 0.55, "r²SCAN+rVV10": 0.13, "r²SCAN+rVV10 with spin–orbit coupling": 0.13}, "notes_on_the_results": {"caution": ["At the charge 0 the same atoms were 5.5 eV lower as another defect, in HSE06, which isn't counted. At the charge -1 the same atoms were 5.2 eV lower as another defect, in r²SCAN+rVV10's rough search, which isn't counted."]}}], "agreement_of_the_methods": "HSE06, r²SCAN+rVV10 and rev-vdW-DF2 agree on the sign of the formation energy from the elements, and span 0.04 eV, or 1% of the largest. HSE06, screened hybrid and r²SCAN+rVV10 agree on its charge at mid-gap. From the vacuum, the 4 functionals' (+2/+1) levels span 0.03 eV, or 1% of HSE06's gap. From the vacuum, the 4 functionals' (+1/0) levels span 0.08 eV, or 4% of HSE06's gap. From the vacuum, the 3 functionals' (0/-1) levels span 0.07 eV, or 3% of HSE06's gap.", "states": [{"charge": 2, "method": "HSE06", "net_spin_μB": 0, "structure": "One Mo lies 0.22 Å from the sheet's middle plane, in a hollow, with 6 S at 2.37 (×2), 2.50 (×2) and 2.55 (×2) Å, 1 Pd at 2.39 Å and 4 Mo at 2.44 (×2) and 3.55 (×2) Å. One Pd lies 0.84 Å along the normal and 0.63 Å sideways from a site of Mo, with 4 S at 2.27, 2.34 and 2.47 (×2) Å and 5 Mo at 2.39, 2.78 (×2) and 3.43 (×2) Å. From it, that site's other neighbours are 2 S at 3.61 Å. The sheet bends by 0.2 Å across the cell.", "Bader_charges_e": ["Mo +1.23", "Pd +0.02"], "one_electron_levels_in_the_gap_eV": {"HSE06": ["1.17: empty, 60% on Mo, 34% on S, 6% on Pd", "1.33: empty, 51% on Mo, 35% on S, 14% on Pd", "1.80: empty, 68% on Mo, 28% on S", "1.93: empty, 74% on Mo, 25% on S", "2.20: empty, 75% on Mo, 23% on S"], "r²SCAN+rVV10 with spin–orbit coupling": ["0.71 (×2): empty", "0.85 (×2): empty", "1.28 (×2): empty", "1.39 (×2): empty", "1.62 (×2): empty", "1.68 (×2): empty"]}, "charge_correction_eV": 3.01, "nearest_atoms": ["Mo -0.90 0.52 -0.27", "Pd 0.90 -0.52 0.91", "S 1.95 -1.13 -1.10", "S 2.53 -1.46 2.19", "S 0.38 1.90 -1.71", "S -1.46 -1.28 -1.71", "Mo -1.19 2.93 -0.17", "Mo -3.14 -0.44 -0.17", "S 0.30 1.80 1.51", "S -1.41 -1.16 1.51", "S -2.74 1.58 -1.68", "S -2.67 1.54 1.27", "Mo 2.05 -2.98 0.33", "Mo 3.60 -0.29 0.33", "Mo 1.94 2.63 0.02", "Mo -1.31 -3.00 0.02", "S 3.49 1.70 1.68", "S 0.27 -3.87 1.68"], "next_states_found": [{"higher_by_eV": {"HSE06": 0.7}, "net_spin_μB": 0, "structure": "One Mo lies in the sheet's middle plane, in a hollow, with 6 S at 2.34 (×2), 2.48 (×2) and 2.50 (×2) Å, 1 Pd at 2.39 Å and 3 Mo at 2.39, 2.45 and 3.37 Å. One Pd lies 0.95 Å sideways from a site of Mo, with 4 S at 2.24 (×2) and 2.42 (×2) Å and 4 Mo at 2.39, 2.59, 2.72 and 3.09 Å. From it, that site's other neighbours are 2 S at 3.53 Å."}]}, {"charge": 1, "method": "HSE06", "net_spin_μB": 1, "structure": "One Mo lies 0.23 Å from the sheet's middle plane, in a hollow, with 6 S at 2.36 (×2), 2.50 (×2) and 2.58 (×2) Å, 1 Pd at 2.37 Å and 4 Mo at 2.44 (×2) and 3.55 (×2) Å. One Pd lies 0.91 Å along the normal and 0.62 Å sideways from a site of Mo, with 4 S at 2.26 and 2.45 (×3) Å and 5 Mo at 2.37, 2.80 (×2) and 3.46 (×2) Å. From it, that site's other neighbours are 2 S at 3.64 Å. The sheet bends by 0.2 Å across the cell.", "largest_moments_μB": ["Mo 0.34", "Mo 0.29", "S 0.16"], "Bader_charges_e": ["Mo +1.24", "Pd +0.04"], "one_electron_levels_in_the_gap_eV": {"HSE06": ["0.72: up, filled, 60% on Mo, 35% on S, 6% on Pd", "1.37: up, empty, 50% on Mo, 36% on S, 14% on Pd", "1.85: up, empty, 71% on Mo, 27% on S", "2.02: up, empty, 72% on Mo, 25% on S", "2.19: up, empty, 70% on Mo, 26% on S", "1.49: down, empty, 60% on Mo, 35% on S, 5% on Pd", "1.63: down, empty, 51% on Mo, 34% on S, 15% on Pd", "1.94: down, empty, 71% on Mo, 26% on S", "2.03: down, empty, 72% on Mo, 26% on S"], "r²SCAN+rVV10 with spin–orbit coupling": ["0.62: filled", "0.95: empty", "1.02: empty", "1.13: empty", "1.39: empty", "1.44 (×2): empty", "1.47: empty", "1.65: empty"]}, "charge_correction_eV": 0.76, "nearest_atoms": ["Mo -0.99 0.57 -0.27", "Pd 0.76 -0.44 0.98", "S 1.84 -1.06 -1.12", "S 2.41 -1.39 2.20", "S 0.27 1.97 -1.70", "S -1.57 -1.22 -1.70", "Mo -1.31 2.99 -0.17", "Mo -3.24 -0.36 -0.17", "S 0.18 1.88 1.51", "S -1.54 -1.10 1.51", "S -2.86 1.65 -1.67", "S -2.78 1.61 1.27", "Mo 3.48 -0.21 0.34", "Mo 1.92 -2.91 0.33", "Mo 1.82 2.72 0.03", "Mo -1.45 -2.94 0.03", "S 3.36 1.76 1.69", "S 0.15 -3.80 1.69"], "next_states_found": [{"higher_by_eV": {"HSE06": 0.5}, "net_spin_μB": 1, "structure": "One Mo lies 1.35 Å sideways from a site of Mo, with 6 S at 2.38 (×2), 2.40, 2.55, 2.58 and 2.62 Å, 4 Mo at 2.48 (×2) and 3.54 (×2) Å and 1 Pd at 2.53 Å. From it, that site's other neighbours are 2 S at 3.12 and 4.37 Å. One Pd lies 1.05 Å along the normal and 1.19 Å sideways from a site of Mo, with 4 S at 2.26, 2.31, 2.44 and 2.55 Å and 3 Mo at 2.53, 2.57 and 2.69 Å. The sheet bends by 0.2 Å across the cell."}, {"higher_by_eV": {"HSE06": 0.59}, "net_spin_μB": 1, "structure": "One Mo lies in the sheet's middle plane, in a hollow, with 6 S at 2.34 (×2), 2.49 (×2) and 2.51 (×2) Å, 1 Pd at 2.38 Å and 3 Mo at 2.39, 2.45 and 3.39 Å. One Pd lies 0.99 Å sideways from a site of Mo, with 4 S at 2.24 (×2) and 2.40 (×2) Å and 4 Mo at 2.38, 2.57, 2.68 and 3.18 Å. From it, that site's other neighbours are 2 S at 3.55 Å."}]}, {"charge": 0, "method": "HSE06", "net_spin_μB": 2, "structure": "One Mo lies 0.17 Å from the sheet's middle plane, in a hollow, with 6 S at 2.37 (×2), 2.46 (×2), 2.55 and 2.57 Å, 1 Pd at 2.39 Å and 4 Mo at 2.44 (×2) and 3.56 (×2) Å. One Pd lies 0.87 Å along the normal and 0.66 Å sideways from a site of Mo, with 4 S at 2.26, 2.37 and 2.51 (×2) Å and 5 Mo at 2.39, 2.79 (×2) and 3.46 (×2) Å. From it, that site's other neighbours are 2 S at 3.59 Å. The sheet bends by 0.2 Å across the cell.", "largest_moments_μB": ["Mo 0.55", "Mo 0.54", "Pd 0.26", "S 0.15", "S 0.07"], "Bader_charges_e": ["Mo +1.26", "Pd +0.03"], "one_electron_levels_in_the_gap_eV": {"HSE06": ["0.73: up, filled, 58% on Mo, 34% on S, 8% on Pd", "0.89: up, filled, 52% on Mo, 36% on S, 12% on Pd", "1.95: up, empty, 73% on Mo, 26% on S", "2.15: up, empty, 69% on Mo, 27% on S", "1.78: down, empty, 61% on Mo, 34% on S, 5% on Pd", "1.87: down, empty, 48% on Mo, 34% on S, 17% on Pd", "2.07: down, empty, 74% on Mo, 24% on S", "2.22: down, empty, 66% on Mo, 29% on S, 5% on Pd"], "r²SCAN+rVV10 with spin–orbit coupling": ["0.75: filled", "0.92: filled", "1.29: empty", "1.37: empty", "1.49: empty", "1.57 (×2): empty", "1.63: empty"]}, "nearest_atoms": ["Mo -1.02 0.59 0.19", "Pd 0.80 -0.46 -0.96", "S 1.83 -1.06 1.09", "S 2.42 -1.40 -2.20", "S 0.25 1.94 1.65", "S -1.56 -1.19 1.65", "Mo -1.32 3.01 0.14", "Mo -3.26 -0.36 0.13", "S 0.14 1.90 -1.54", "S -1.57 -1.07 -1.54", "S -2.81 1.62 -1.30", "S -2.86 1.65 1.64", "Mo 3.50 -0.21 -0.33", "Mo 1.93 -2.93 -0.33", "Mo 1.82 2.71 -0.05", "Mo -1.44 -2.94 -0.05", "S 3.37 1.75 -1.69", "S 0.17 -3.80 -1.69"], "next_states_found": [{"higher_by_eV": {"HSE06": 0.31}, "net_spin_μB": 0, "structure": "One Mo lies 1.34 Å sideways from a site of Mo, with 7 S at 2.36, 2.38 (×2), 2.55, 2.60, 2.63 and 3.08 Å, 4 Mo at 2.48 (×2) and 3.54 (×2) Å and 1 Pd at 2.52 Å. From it, that site's other neighbours are 1 S at 4.29 Å. One Pd lies 1.04 Å along the normal and 1.24 Å sideways from a site of Mo, with 4 S at 2.25, 2.31, 2.44 and 2.51 Å and 3 Mo at 2.52, 2.56 and 2.64 Å. The sheet bends by 0.2 Å across the cell."}, {"higher_by_eV": {"HSE06": 0.57}, "net_spin_μB": 2, "structure": "One Mo lies in the sheet's middle plane, in a hollow, with 6 S at 2.35 (×2), 2.46 (×2) and 2.50 (×2) Å, 1 Pd at 2.39 Å and 3 Mo at 2.40, 2.45 and 3.40 Å. One Pd lies 0.98 Å sideways from a site of Mo, with 4 S at 2.29 (×2) and 2.50 (×2) Å and 4 Mo at 2.39, 2.55, 2.72 and 3.06 Å. From it, that site's other neighbours are 2 S at 3.50 and 3.52 Å."}]}, {"charge": -1, "method": "HSE06", "net_spin_μB": 1, "structure": "One Mo lies 0.10 Å from the sheet's middle plane, in a hollow, with 6 S at 2.37 (×2), 2.41, 2.49, 2.54 and 2.61 Å, 1 Pd at 2.41 Å and 4 Mo at 2.44, 2.46, 3.52 and 3.58 Å. One Pd lies 0.97 Å along the normal and 0.79 Å sideways from a site of Mo, with 4 S at 2.25, 2.35, 2.39 and 2.84 Å and 4 Mo at 2.41, 2.66, 3.03 and 3.12 Å. From it, that site's other neighbours are 2 S at 3.43 and 3.84 Å. The sheet bends by 0.2 Å across the cell.", "largest_moments_μB": ["Mo 0.53", "Mo 0.37", "Mo -0.30", "S 0.14", "Mo -0.09", "Pd 0.09"], "Bader_charges_e": ["Mo +1.28", "Pd -0.01"], "one_electron_levels_in_the_gap_eV": {"HSE06": ["0.34: up, filled, 48% on S, 35% on Mo, 17% on Pd", "0.92: up, filled, 51% on Mo, 39% on S, 10% on Pd", "1.04: up, filled, 56% on Mo, 32% on S, 12% on Pd", "2.04: up, empty, 74% on Mo, 24% on S", "0.46: down, filled, 51% on S, 29% on Mo, 20% on Pd", "1.12: down, filled, 53% on Mo, 33% on S, 14% on Pd", "1.85: down, empty, 59% on Mo, 35% on S, 6% on Pd", "2.12: down, empty, 72% on Mo, 24% on S"], "r²SCAN+rVV10 with spin–orbit coupling": ["0.37: filled", "0.47: filled", "0.87: filled", "1.04 (×2): filled", "1.36: empty", "1.60: empty", "1.64: empty", "1.70: empty"]}, "charge_correction_eV": 0.76, "nearest_atoms": ["Mo -1.07 0.46 0.07", "Pd 0.93 -0.20 -1.10", "S 1.69 -1.14 0.96", "S 2.34 -1.55 -2.22", "S 0.00 1.88 -1.68", "S 0.16 1.82 1.56", "S -1.58 -1.29 1.58", "S -1.68 -1.23 -1.54", "Mo -1.42 2.88 0.07", "Mo -3.34 -0.50 0.09", "S -2.91 1.48 -1.36", "S -2.93 1.50 1.58", "Mo 3.49 -0.35 -0.35", "Mo 1.73 2.57 -0.14", "S 3.34 1.62 -1.73", "Mo 1.84 -3.08 -0.33", "Mo -1.52 -3.09 -0.06"], "next_states_found": [{"higher_by_eV": {"HSE06": 0.03}, "net_spin_μB": 1, "structure": "One Mo lies 0.19 Å from the sheet's middle plane, in a hollow, with 6 S at 2.37 (×2), 2.47 (×2) and 2.56 (×2) Å, 1 Pd at 2.39 Å and 4 Mo at 2.46 (×2) and 3.56 (×2) Å. One Pd lies 0.91 Å along the normal and 0.66 Å sideways from a site of Mo, with 4 S at 2.25, 2.41 and 2.51 (×2) Å and 5 Mo at 2.39, 2.80 (×2) and 3.48 (×2) Å. From it, that site's other neighbours are 2 S at 3.63 Å. The sheet bends by 0.2 Å across the cell. Its moments are opposed (a broken-symmetry state), so this isn't a true gap between multiplets."}, {"higher_by_eV": {"HSE06": 0.61}, "net_spin_μB": 3, "structure": "One Mo lies in the sheet's middle plane, in a hollow, with 6 S at 2.37 (×2), 2.44 (×2) and 2.48 (×2) Å, 1 Pd at 2.40 Å and 3 Mo at 2.41, 2.44 and 3.54 Å. One Pd lies 1.02 Å sideways from a site of Mo, with 4 S at 2.29 (×2) and 2.50 (×2) Å and 4 Mo at 2.40, 2.54, 2.68 and 3.16 Å. From it, that site's other neighbours are 2 S at 3.49 Å."}]}], "lowest_neutral_shapes_of_the_search": [{"method": "r²SCAN+rVV10, roughly, in the small cell", "above_the_lowest_eV": 0.0, "net_spin_μB": 0, "structure": "One Mo lies 0.11 Å along the normal and 1.31 Å sideways from a site of Mo, with 7 S at 2.36, 2.38 (×2), 2.61, 2.65, 2.68 and 2.98 Å, 4 Mo at 2.49 (×2) and 3.53 (×2) Å and 1 Pd at 2.50 Å. From it, that site's other neighbours are 1 S at 4.30 Å. One Pd lies 1.09 Å along the normal and 1.18 Å sideways from a site of Mo, with 4 S at 2.23, 2.29, 2.49 and 2.59 Å and 3 Mo at 2.50, 2.59 and 2.70 Å. The sheet bends by 0.2 Å across the cell."}, {"method": "r²SCAN+rVV10, roughly, in the small cell", "above_the_lowest_eV": 0.35, "net_spin_μB": 0, "structure": "One Mo lies in the sheet's middle plane, in a hollow, with 1 Pd at 2.33 Å, 6 S at 2.34 (×2) and 2.52 (×4) Å and 3 Mo at 2.38, 2.45 and 3.45 Å. One Pd lies 1.07 Å sideways from a site of Mo, with 4 S at 2.25 (×2) and 2.40 (×2) Å and 4 Mo at 2.33, 2.52, 2.61 and 3.35 Å. From it, that site's other neighbours are 2 S at 3.52 Å. Of the host's atoms, these have drawn together: Mo–Mo from 3.17 to 2.81 Å."}], "the_same_neutral_atoms_as_another_defect": {"lower_by_eV": {"HSE06": 5.49, "r²SCAN+rVV10": 5.09}, "method": "HSE06", "net_spin_μB": 0, "structure": "One Pd lies 1.35 Å beyond the sheet's outer plane of atoms, in line with a site of Mo along the normal, with 3 S at 2.34 Å and 1 Mo at 2.83 Å."}, "run_times": ["r²SCAN+rVV10 single point in our DFT code (48 atoms): 16 s on 4 vCPUs (AMD EPYC).", "r²SCAN+rVV10 rough relaxations of the search, up to eight in turn, in our DFT code, 26 runs (49 atoms): 126 to 2,396 s each on 4 vCPUs (AMD EPYC, Intel Xeon).", "relaxations with a learned potential, and not DFT (49 atoms): 12 s on one shared H100.", "relaxations with the learned potential PET-MAD, and not DFT (49 atoms): 523 s on 16 vCPUs (AMD EPYC).", "r²SCAN+rVV10 single point in our DFT code, 6 runs (108 to 109 atoms): 25 to 102 s each on 16 vCPUs (AMD EPYC, AMD EPYC 9755).", "r²SCAN+rVV10 relaxation in our DFT code, 14 runs (109 atoms): 33 to 421 s each on 16 vCPUs (AMD EPYC, Intel Xeon).", "HSE06 single point in our DFT code (108 atoms): 13 s on one H200.", "HSE06 relaxation in our DFT code, 17 runs (109 atoms): 12 to 69 s each on one H100.", "r²SCAN+rVV10 search for a lower electronic state in our DFT code, 6 runs (109 atoms): 261 to 739 s each on 16 vCPUs (AMD EPYC, Intel Xeon).", "HSE06 search for a lower electronic state in our DFT code, 6 runs (109 atoms): 32 to 56 s each on one H100.", "screened hybrid single point in our DFT code (108 atoms): 22 s on one H200.", "screened hybrid single point with a search for a lower electronic state in our DFT code, 4 runs (109 atoms): 29 to 86 s each on one H100.", "rev-vdW-DF2 single point in our DFT code (108 atoms): 21 s on 16 vCPUs (AMD EPYC).", "rev-vdW-DF2 relaxation with a search for a lower electronic state in our DFT code, 4 runs (109 atoms): 117 to 554 s each on 16 vCPUs (AMD EPYC, Intel Xeon).", "r²SCAN+rVV10 spin–orbit single point in our DFT code (108 atoms): 10 s on one H200.", "r²SCAN+rVV10 spin–orbit single point with a search for a lower electronic state in our DFT code, 4 runs (109 atoms): 16 to 36 s each on one H100."]}